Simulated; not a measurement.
{"formula": "Pd5InTe", "space_group": "P4/mmm", "property": "relaxed structure and formation energy", "method": {"name": "r²SCAN", "program": "dft", "known_error": "On alloys and other crystals with few anions or none in our tests, it missed measured formation enthalpies by 0.05 eV per atom and volumes by 1.5% on average. Its competing phases and elements may have used any of our builds. Put on one zero, their energies agreed within 0.13 meV per atom in nine of ten, but about one magnetic run in fifty ended in another state."}, "notes": ["A learned potential took the relaxation's first steps, and DFT finished it. No distortion of lower symmetry was looked for, except any that an order of spins or orbitals brings, so the crystal may be unstable against one.", "The values with spin–orbit coupling rest on a further run, with no atom moved. All the others leave it out.", "The hull is built from a list of measured and predicted phases of these elements, in the same method. Most of those were relaxed by a learned potential and then loosely by DFT, which in a few left the potential's cell as it was.", "In our tests the cohesive energies of 22 transition metals missed by 0.4 eV per atom on average, and a compound carries its elements' errors in proportion.", "The states at the Fermi level are averaged over about 0.1 eV.", "A label such as Pd1 counts that element's sites, in the structure's order.", "Our list of phases has no other structure of this formula, so none was compared."], "values": {"formation_energy_eV_per_atom": -0.441, "energy_above_hull_meV_per_atom": 2, "cohesive_energy_eV_per_atom": 4.04, "band_gap_eV": 0.0, "states_at_fermi_level_per_eV_per_atom": 0.4, "unenhanced_sommerfeld_coefficient_mJ_per_K2_per_mol_of_atoms": 0.95, "density_g_per_cm3": 10.47, "volume_Å3_per_atom": 17.54, "magnetic_order": "none", "formation_energy_with_spin_orbit_eV_per_atom": -0.433, "band_gap_with_spin_orbit_eV": 0.0, "states_at_fermi_level_with_spin_orbit_per_eV_per_atom": 0.41, "dimensions_of_bonding": 3, "is_polar": false, "nearest_neighbours_Å": {"Pd–Te": 2.68, "Pd–In": 2.82, "Pd–Pd": 2.82}, "neighbours": {"Pd1": "8 Pd at 2.82 Å and 4 In at 2.89 Å [cuboctahedron]", "Pd2": "2 Te at 2.68 Å, 7 Pd (2 at 2.82, 4 at 2.89 and 1 at 3.46 Å) and 2 In at 2.82 Å", "In": "12 Pd (8 at 2.82 and 4 at 2.89 Å) [cuboctahedron]", "Te": "8 Pd at 2.68 Å [TePd₈ cube]"}, "lowest_mixture_of_other_formulas": [{"formula": "Pd8In2Te", "space_group": "P4/mmm", "share_of_atoms": 0.786, "formation_energy_eV_per_atom": -0.47, "structure_is_by_analogy": true}, {"formula": "Pd3Te2", "space_group": "R32", "share_of_atoms": 0.153, "formation_energy_eV_per_atom": -0.398, "structure_is_from": "OQMD"}, {"formula": "Pd5Te", "space_group": "C2/m", "share_of_atoms": 0.061, "formation_energy_eV_per_atom": -0.208, "structure_is_by_analogy": true}], "energy_above_that_mixture_meV_per_atom": 2}, "structure": {"cell": {"a": 4.089, "c": 7.346}, "sites": [["Pd", "1a", 0, 0, 0], ["Pd", "4i", 0, 0.5, 0.2646], ["In", "1c", 0.5, 0.5, 0], ["Te", "1b", 0, 0, 0.5]], "relaxed_in": "r²SCAN", "before_relaxation": {"source": "a calculated one from the Alexandria database", "space_group": "P4/mmm", "cell": {"a": 4.121, "c": 7.412}, "sites": [["Pd", "1a", 0, 0, 0], ["Pd", "4i", 0, 0.5, 0.2661], ["In", "1c", 0.5, 0.5, 0], ["Te", "1b", 0, 0, 0.5]]}}, "notes_on_the_results": {"notes": ["The formation energy is relative to fcc Pd (ferromagnetic in r²SCAN, unlike the real metal; the moments lower that metal by about 10 meV per Pd atom), tetragonal In and trigonal Te.", "The relaxed crystal is itself among the listed phases, one built by analogy with a form of Pd₅InSe.", "No lower state came from starting with parallel spins."]}, "run_times": {"relaxation_and_ground_state": ["The learned potential PET-MAD, first guess at the structure, which DFT may not use (7 atoms): 16 s on 4 vCPUs (AMD EPYC).", "r²SCAN single point, 5 runs (7 atoms): from 9 s (294 k-points, spin-polarised, light settings) to 20 s (720 k-points) on 4 vCPUs, summing to 63 s.", "r²SCAN relaxation (7 atoms, 294 k-points, 6 steps): 18 s on 4 vCPUs (AMD EPYC).", "r²SCAN single point with band energies (7 atoms, 384 k-points, bands at 186 k-points): 18 s on 4 vCPUs (Intel Xeon).", "r²SCAN single point with density of states (7 atoms, 144 k-points, 1,152-point k-mesh for the density of states): 11 s on 4 vCPUs (AMD EPYC).", "r²SCAN+SOC single point with density of states (7 atoms, 144 k-points, 1,152-point k-mesh for the density of states): 17 s on 16 vCPUs (AMD EPYC).", "Together these used 13 vCPU-minutes."]}}